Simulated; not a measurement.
{"formula": "Cs2CeNp3O12", "space_group": "R-3m", "property": "magnetic ground state among collinear orders", "method": {"name": "r²SCAN+U (U = 1 eV on Ce and 1 eV on Np)", "program": "dft", "known_error": "Our tests don't give its error for the magnetic order of a compound of Np or Pu, and it can choose the wrong order, or give one to a crystal that really has none."}, "notes": ["The moments are spins alone, and a site's is that within a sphere whose radius is about 0.4 of its atom's shortest bond.", "A label such as O1 counts that element's sites, in the structure's order.", "The values with spin–orbit coupling rest on a further run, with no atom moved and the spins started along c. All the others leave it out. A small change in an actinide's spin doesn't show that the coupling matters little.", "The moments on neptunium are the spins alone, without the orbital moment, which opposes the spin and is usually as large or larger. The real moments on neptunium, and their order, may be quite different, or they may vanish.", "In our tests on UO₂, CeO₂ and CeF₃, the gap in r²SCAN+U was about 1 to 3 eV too narrow (against the measured gaps in Chen and Kaltsoyannis, J. Phys. Chem. C 126, 11426, 2022; Lukens et al., Chemical Science, 2023; and Itoh et al., Journal of Luminescence, 2009).", "With spin–orbit coupling a gap in r²SCAN+U is usually too narrow, so it needn't be nearer the real one than the gap without."], "caution": "Some of these results are doubtful; see the notes after them.", "values": {"magnetic_order": "ferrimagnetic", "kind_of_order_is_decided_in_this_method": false, "net_moment_μB_per_formula_unit": 1.0, "magnetisation_T": 0.034, "site_moments_μB": {"Np": [1.01, -1.03], "O1": [0.0, -0.07], "O2": [0.05, -0.05]}, "with_spin_orbit": {"sizes_of_spin_moments_μB": {"Np": 0.95}, "net_spin_moment_μB_per_formula_unit": 0.95}, "without_it_on_the_same_k_points": {"sizes_of_spin_moments_μB": {"Np": 1.02}, "net_spin_moment_μB_per_formula_unit": 1.0}, "list_of_orders": [{"order": "spins opposed in 2/3 of the Np–Np pairs at 3.96 Å, 1/3 at 6.75 Å and 2/3 at 6.87 Å", "energy_meV_per_magnetic_atom": -8.4}, {"order": "the ground state's order (spins opposed in 2/3 of the Np–Np pairs at 3.96 Å, 2/3 at 6.75 Å and 2/3 at 6.87 Å)", "energy_meV_per_magnetic_atom": -8.4}, {"order": "spins opposed in 2/3 of the Np–Np pairs at 3.96 Å, 1/3 at 6.75 Å and 1/3 at 6.87 Å", "energy_meV_per_magnetic_atom": -8.2}, {"order": "spins opposed in 2/3 of the Np–Np pairs at 3.96 Å, 2/3 at 6.75 Å and 1/3 at 6.87 Å", "energy_meV_per_magnetic_atom": -8.2}, {"order": "parallel spins", "energy_meV_per_magnetic_atom": 0}]}, "structure": {"cell": {"a": 7.929, "c": 19.057}, "sites": [["Cs", "6c", 0, 0, 0.3799], ["Ce", "3a", 0, 0, 0], ["Np", "9d", 0.5, 0, 0.5], ["O", "18h", 0.1269, 0.8731, 0.1843], ["O", "18h", 0.136, 0.864, 0.935]], "relaxed_in": "r²SCAN+U (U = 1 eV on Ce and 1 eV on Np)", "starting_structure": "a calculated one from the Alexandria database"}, "ground_state": {"method": "r²SCAN+U", "program": "dft", "energy_above_hull_meV_per_atom": 10}, "notes_on_the_results": {"notes": ["By their coarse meshes of k-points, the list's energies can be several meV off.", "The magnetic order is undecided, since the lowest states are too close to rank with confidence. One of them has opposed spins and no net moment, and the values are for another. Spins are opposed in 2/3 of the Np–Np pairs at 3.96 Å. The pairs that O bridges at over 140° are Np–O–Np at 3.96 Å (142°), 2/3 opposed.", "No state is clearly lower than this one, of those found from seven collinear starts. The list's distances and energies, per Np, are from rougher runs with fewer k-points, on the structure relaxed from parallel spins. With the full k-points, and relaxed only where that promised a gain, this state lies 8.4 meV per Np below parallel spins. Relaxing this order promised next to no gain, so its structure is the one to which the parallel start relaxed. The list leaves out further states, from +0.1 up.", "The electrons with a U may settle in several states, and this is the lowest that a search found in this cell."]}}